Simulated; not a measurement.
{"formula": "Y2NiAu3Al4", "space_group": "P-4m2", "property": "plasma frequency and Fermi velocity", "method": {"name": "r²SCAN", "program": "The DFT code and BoltzTraP2 26.3.1", "known_error": "In our tests on 28 metals, its plasma frequencies missed the measured ones by 13% in the median and were mostly too high, most of all in the magnets Fe and FeSn, at 1.7 and 2.6 times the measured."}, "notes": ["BoltzTraP2 interpolated the bands from 1768 irreducible k-points. The sums over the Fermi surface are at 300 K, without spin–orbit coupling. The plasma frequency is Drude's, unscreened. All electrons are taken to have one mean free path λ, which isn't calculated. Correlations that make electrons heavier are left out."], "values": {"plasma_frequency_eV": 5.03, "rms_fermi_velocity_1e5_m_per_s": 6.12, "resistivity_times_mean_free_path_1e-16_ohm_m2": 12.3, "lowest_plasma_frequency_eV": 4.07, "highest_plasma_frequency_eV": 5.45, "resistivity_times_mean_free_path_along_best_axis_1e-16_ohm_m2": 10.3, "resistivity_times_mean_free_path_along_worst_axis_1e-16_ohm_m2": 19.9}, "structure": {"cell": {"a": 4.222, "c": 10.488}, "sites": [["Y", "2g", 0, 0.5, 0.2415], ["Ni", "1a", 0, 0, 0], ["Au", "1b", 0.5, 0.5, 0], ["Au", "2g", 0, 0.5, 0.6401], ["Al", "1c", 0.5, 0.5, 0.5], ["Al", "1d", 0, 0, 0.5], ["Al", "2g", 0, 0.5, 0.8774]], "relaxed_in": "r²SCAN", "starting_structure": "a calculated one from the Alexandria database"}, "ground_state": {"method": "r²SCAN", "program": "dft", "energy_above_hull_meV_per_atom": 60, "magnetic_order": "none"}, "notes_on_the_results": {"notes": ["The plasma frequency is 5.45 eV in the ab plane and 4.07 along c, with a root mean square of 5.03. On their own k-mesh, these sums have 0.48 states per eV and atom at the Fermi level.", "The resistivity times λ is 10.3 × 10⁻¹⁶ Ω m² in the ab plane and 19.9 along c, with a harmonic mean of 12.3."]}, "run_times": {"this_property": ["r²SCAN single point with band energies (10 atoms, 256 k-points, bands at 50 k-points): 22 s on 4 vCPUs (AMD EPYC).", "r²SCAN single point with band energies, 9 runs (10 atoms, 256 k-points): from 13 s (bands at 126 k-points) to 31 s (bands at 884 k-points) on 16 vCPUs (AMD EPYC), summing to 3.2 min.", "BoltzTraP2, band interpolation and Boltzmann transport, 5 runs (10 atoms, 8 bands): from 7 s (50 irreducible k-points) to 29 s (1,768 irreducible k-points) on 4 vCPUs (AMD EPYC), summing to 62 s.", "Together these used 56 vCPU-minutes."]}}